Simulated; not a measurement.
{"formula": "Sr2Mg3Ag", "space_group": "R-3m", "property": "relaxed structure and formation energy", "method": {"name": "r²SCAN", "program": "dft", "known_error": "On alloys and other crystals with few anions or none in our tests, it missed measured formation enthalpies by 0.05 eV per atom and volumes by 1.5% on average. Its competing phases and elements may have used any of our builds. Put on one zero, their energies agreed within 0.13 meV per atom in nine of ten, but about one magnetic run in fifty ended in another state."}, "notes": ["A learned potential took the relaxation's first steps, and DFT finished it. No distortion of lower symmetry was looked for, except any that an order of spins or orbitals brings, so the crystal may be unstable against one.", "The hull is built from a list of measured and predicted phases of these elements, in the same method. Most of those were relaxed by a learned potential and then loosely by DFT, which in a few left the potential's cell as it was.", "In our tests the cohesive energies of 22 transition metals missed by 0.4 eV per atom on average, and a compound carries its elements' errors in proportion.", "The states at the Fermi level are averaged over about 0.1 eV.", "The formation energy is relative to fcc Sr (ferromagnetic in r²SCAN, unlike the real metal; the moments lower that metal by about 8 meV per Sr atom), hcp Mg and fcc Ag.", "Our list of phases has no other structure of this formula, so none was compared."], "structure": {"cell": {"a": 6.263, "c": 15.401}, "sites": [["Sr", "6c", 0, 0, 0.3737], ["Mg", "9d", 0.5, 0, 0.5], ["Ag", "3a", 0, 0, 0]], "relaxed_in": "r²SCAN", "before_relaxation": {"source": "a calculated one from the Alexandria database", "space_group": "R-3m", "cell": {"a": 6.288, "c": 15.373}, "sites": [["Sr", "6c", 0, 0, 0.374], ["Mg", "9d", 0.5, 0, 0.5], ["Ag", "3a", 0, 0, 0]]}}, "values": {"formation_energy_eV_per_atom": -0.128, "energy_above_hull_meV_per_atom": 44, "cohesive_energy_eV_per_atom": 2.06, "band_gap_eV": 0.0, "states_at_fermi_level_per_eV_per_atom": 0.68, "unenhanced_sommerfeld_coefficient_mJ_per_K2_per_mol_of_atoms": 1.6, "density_g_per_cm3": 3.39, "volume_Å3_per_atom": 29.06, "magnetic_order": "none", "dimensions_of_bonding": 3, "is_polar": false, "nearest_neighbours_Å": {"Mg–Mg": 3.13, "Mg–Ag": 3.14, "Sr–Mg": 3.67}, "neighbours": {"Sr": "9 Mg (3 at 3.67 and 6 at 3.69 Å), 3 Ag at 3.67 Å and 4 Sr (3 at 3.82 and 1 at 3.89 Å)", "Mg": "4 Mg at 3.13 Å, 2 Ag at 3.14 Å and 6 Sr (2 at 3.67 and 4 at 3.69 Å) [icosahedron]", "Ag": "6 Mg at 3.14 Å and 6 Sr at 3.67 Å [icosahedron]"}, "lowest_mixture_of_other_formulas": [{"formula": "SrMg2", "space_group": "P6_3/mmc", "share_of_atoms": 0.5, "formation_energy_eV_per_atom": -0.111, "structure_is_from": "the Materials Project"}, {"formula": "SrMgAg", "space_group": "Pnma", "share_of_atoms": 0.5, "formation_energy_eV_per_atom": -0.234, "structure_is_from": "OQMD"}], "energy_above_that_mixture_meV_per_atom": 44}, "notes_on_the_results": {"notes": ["No lower state came from starting with parallel or opposed spins."]}, "run_times": {"relaxation_and_ground_state": ["The learned potential PET-MAD, first guess at the structure, which DFT may not use (6 atoms): 14 s on 4 vCPUs (AMD EPYC).", "r²SCAN single point, 8 runs: from 6 s (6 atoms, 6×6×6 k-mesh, light settings) to 15 s (6 atoms, 6×6×6 k-mesh, spin-polarised, light settings) on 4 vCPUs (AMD EPYC), summing to 84 s.", "r²SCAN single point, 2 runs (12 atoms, 108 k-points, spin-polarised, light settings): 9 to 13 s each on 16 vCPUs (AMD EPYC).", "r²SCAN relaxation (6 atoms, 6×6×6 k-mesh, 4 steps): 11 s on 4 vCPUs (AMD EPYC).", "r²SCAN single point with band energies (6 atoms, 320 k-points, bands at 162 k-points): 19 s on 4 vCPUs (AMD EPYC).", "Together these used 14 vCPU-minutes."]}}